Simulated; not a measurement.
{"formula": "Cu2O(PO4)", "space_group": "Pnnm", "property": "phonon spectrum", "method": {"name": "harmonic phonons by finite displacements in r²SCAN", "program": "Our DFT code for the forces and phonopy 4.13 for the interpolation, with our own scripts for the force constants and sums", "known_error": "In our tests of r²SCAN, 11 of 136 crystals with a measured structure had an imaginary mode, and in 7 crystals whose lowest mode was at 20i to 73i cm⁻¹, VASP's lay within 9 cm⁻¹ of it."}, "notes": ["The force constants are from frozen waves at 8 distinct wavevectors, on a superlattice that is at least 11 Å across. The softest waves were calculated again with more k-points.", "Its magnetic state has less symmetry than its space group, as has any distortion that comes with it, which can split modes, and where it makes two kinds of one named point, the softer is listed.", "The zone's boundary is listed only where a wave doubles the cell.", "A negative frequency is an imaginary one.", "Wavevectors q are in the reciprocal axes of the conventional cell.", "The remaining notes are on the crystal's structure and ground state.", "r²SCAN can choose the wrong magnetic order, or give one to a crystal that really has none."], "caution": "Some of these results are doubtful; see the notes after them.", "structure": {"cell": {"a": 7.959, "b": 8.49, "c": 5.682}, "sites": [["Cu", "4e", 0, 0, 0.246], ["Cu", "4g", 0.3485, 0.1118, 0], ["P", "4g", 0.2732, 0.7482, 0], ["O", "4g", 0.1198, 0.0827, 0], ["O", "4g", 0.3705, 0.5852, 0], ["O", "4g", 0.4075, 0.8816, 0], ["O", "8h", 0.1686, 0.7578, 0.2226]], "relaxed_in": "r²SCAN", "starting_structure": "a calculated one from the Alexandria database"}, "values": {"has_imaginary_modes": true, "most_imaginary_frequency_cm-1": -49, "most_imaginary_at": "Γ", "highest_frequency_cm-1": 1095, "optical_frequencies_at_gamma_cm-1": [-49, 58, 71, 101, 104, 107, 110, 117, 125, 136, 136, 139, 140, 144, 145, 153, 158, 165, 181, 181, 186, 187, 188, 215, 223, 226, 227, 232, 244, 246, 246, 258, 259, 259, 269, 269, 282, 285, 304, 310, 314, 323, 329, 330, 339, 346, 372, 385, 390, 416, 430, 432, 452, 454, 464, 467, 486, 515, 518, 521, 524, 529, 535, 582, 589, 595, 599, 609, 617, 618, 620, 637, 640, 647, 647, 670, 672, 876, 879, 892, 910, 924, 926, 960, 971, 1019, 1024, 1026, 1037, 1068, 1068, 1075, 1076], "frequencies_at_zone_boundary_cm-1": {"q = (0, 1/2, 0)": [-31, -31, 51, 51, 67, 67, 99, 99, 108, 108, 119, 119, 126, 126, 139, 139, 149, 149, 155, 155, 173, 173, 183, 183, 194, 194, 197, 197, 233, 233, 247, 247, 253, 253, 253, 253, 268, 268, 274, 274, 296, 296, 318, 318, 320, 320, 334, 334, 361, 361, 390, 390, 423, 423, 442, 442, 457, 457, 477, 477, 522, 522, 522, 522, 529, 529, 585, 585, 592, 592, 619, 619, 620, 620, 639, 639, 647, 647, 671, 671, 879, 879, 903, 903, 932, 932, 964, 964, 1021, 1021, 1032, 1032, 1067, 1067, 1076, 1076], "q = (0, 0, 1/2)": [30, 30, 88, 88, 94, 94, 111, 111, 114, 114, 129, 129, 143, 143, 159, 159, 164, 164, 166, 166, 177, 177, 179, 179, 184, 184, 209, 209, 228, 228, 231, 231, 249, 249, 260, 260, 276, 276, 280, 280, 300, 300, 312, 312, 330, 330, 345, 345, 363, 363, 367, 367, 442, 442, 444, 444, 466, 466, 469, 469, 515, 515, 530, 530, 555, 555, 588, 588, 594, 594, 608, 608, 609, 609, 617, 617, 645, 645, 686, 686, 878, 878, 898, 898, 925, 925, 962, 962, 1013, 1013, 1018, 1018, 1092, 1092, 1093, 1093], "q = (1/2, 0, 0)": [38, 38, 72, 72, 73, 73, 95, 95, 99, 99, 124, 124, 126, 126, 137, 137, 144, 144, 147, 147, 167, 167, 197, 197, 206, 206, 207, 207, 224, 224, 235, 235, 241, 241, 249, 249, 250, 250, 284, 284, 306, 306, 316, 316, 318, 318, 335, 335, 366, 366, 397, 397, 424, 424, 442, 442, 462, 462, 474, 474, 519, 519, 522, 522, 529, 529, 589, 589, 592, 592, 612, 612, 619, 619, 643, 643, 647, 647, 671, 671, 877, 877, 900, 900, 928, 928, 960, 960, 1023, 1023, 1027, 1027, 1069, 1069, 1073, 1073], "q = (1/2, 1/2, 0)": [38, 38, 76, 76, 85, 85, 95, 95, 97, 97, 114, 114, 120, 120, 130, 130, 150, 150, 167, 167, 174, 174, 182, 182, 191, 191, 212, 212, 230, 230, 231, 231, 243, 243, 252, 252, 264, 264, 272, 272, 297, 297, 320, 320, 323, 323, 330, 330, 374, 374, 394, 394, 432, 432, 434, 434, 457, 457, 478, 478, 522, 522, 523, 523, 529, 529, 580, 580, 592, 592, 619, 619, 623, 623, 639, 639, 647, 647, 671, 671, 878, 878, 898, 898, 933, 933, 956, 956, 1025, 1025, 1026, 1026, 1070, 1070, 1072, 1072], "q = (1/2, 1/2, 1/2)": [52, 52, 93, 93, 96, 96, 100, 100, 114, 114, 126, 126, 142, 142, 144, 144, 153, 153, 163, 163, 184, 184, 193, 193, 200, 200, 204, 204, 230, 230, 239, 239, 256, 256, 258, 258, 264, 264, 270, 270, 299, 299, 310, 310, 331, 331, 355, 355, 365, 365, 374, 374, 446, 446, 446, 446, 457, 457, 474, 474, 518, 518, 525, 525, 555, 555, 586, 586, 595, 595, 600, 600, 614, 614, 620, 620, 647, 647, 684, 684, 878, 878, 894, 894, 928, 928, 956, 956, 1014, 1014, 1015, 1015, 1092, 1092, 1093, 1093], "q = (1/2, 0, 1/2)": [64, 64, 76, 76, 87, 87, 99, 99, 126, 126, 128, 128, 140, 140, 152, 152, 153, 153, 160, 160, 188, 188, 196, 196, 202, 202, 210, 210, 216, 216, 227, 227, 255, 255, 260, 260, 266, 266, 278, 278, 293, 293, 316, 316, 329, 329, 356, 356, 368, 368, 372, 372, 439, 439, 450, 450, 457, 457, 475, 475, 517, 517, 527, 527, 556, 556, 586, 586, 594, 594, 601, 601, 614, 614, 621, 621, 647, 647, 684, 684, 877, 877, 896, 896, 928, 928, 956, 956, 1013, 1013, 1016, 1016, 1091, 1091, 1094, 1094], "q = (0, 1/2, 1/2)": [66, 67, 74, 76, 89, 90, 107, 107, 110, 111, 132, 135, 137, 138, 153, 154, 156, 158, 164, 166, 177, 177, 181, 183, 200, 202, 207, 207, 224, 226, 241, 241, 243, 244, 265, 266, 268, 268, 276, 277, 303, 304, 316, 317, 323, 324, 346, 346, 364, 364, 365, 365, 443, 443, 448, 450, 463, 464, 467, 468, 520, 520, 524, 524, 555, 556, 588, 588, 599, 600, 602, 602, 612, 613, 613, 614, 646, 647, 686, 686, 879, 880, 894, 895, 927, 927, 961, 961, 1015, 1016, 1016, 1016, 1091, 1092, 1095, 1095]}, "dispersion_cm-1": {"(ζ, 0, 0)": {"ζ = 0": [-49, 0, 0, 0, 58, 71, 101, 104, 107, 110, 117, 125, 136, 136, 139, 140, 144, "…", 1037, 1068, 1068, 1075, 1076], "ζ = 1/4*": [-34, 32, 36, 61, 64, 78, 99, 101, 104, 109, 111, 124, 126, 128, 131, "…", 1033, 1067, 1070, 1073, 1075], "ζ = 1/2": [38, 38, 72, 72, 73, 73, 95, 95, 99, 99, 124, 124, 126, 126, 137, 137, 144, 144, 147, 147, 167, 167, 197, 197, 206, 206, 207, 207, 224, 224, "…", 960, 960, 1023, 1023, 1027, 1027, 1069, 1069, 1073, 1073]}, "(0, ζ, 0)": {"ζ = 0": [-49, 0, 0, 0, 58, 71, 101, 104, 107, 110, 117, 125, 136, 136, 139, 140, 144, "…", 1037, 1068, 1068, 1075, 1076], "ζ = 1/4*": [-46, 14, 35, 46, 51, 65, 95, 105, 108, 114, 117, 123, 129, 135, 139, "…", 1036, 1067, 1067, 1075, 1076], "ζ = 1/2": [-31, -31, 51, 51, 67, 67, 99, 99, 108, 108, 119, 119, 126, 126, 139, 139, 149, 149, 155, 155, 173, 173, 183, 183, 194, 194, 197, 197, 233, 233, "…", 964, 964, 1021, 1021, 1032, 1032, 1067, 1067, 1076, 1076]}, "(0, 0, ζ)": {"ζ = 0": [-49, 0, 0, 0, 58, 71, 101, 104, 107, 110, 117, 125, 136, 136, 139, 140, 144, "…", 1037, 1068, 1068, 1075, 1076], "ζ = 1/4*": [-32, 20, 48, 77, 95, 100, 103, 105, 106, 108, 110, 131, 134, 146, 147, "…", 1027, 1079, 1081, 1086, 1086], "ζ = 1/2": [30, 30, 88, 88, 94, 94, 111, 111, 114, 114, 129, 129, 143, 143, 159, 159, 164, 164, 166, 166, 177, 177, 179, 179, 184, 184, 209, 209, 228, 228, "…", 962, 962, 1013, 1013, 1018, 1018, 1092, 1092, 1093, 1093]}}, "density_of_states": {"bin_width_cm-1": 100, "percent_of_modes": [7, 19, 17, 11, 8, 11, 10, 0, 4, 5, 8], "percent_imaginary": 0.3}, "mean_frequency_cm-1": null, "zero_point_energy_meV_per_atom": null, "vibrational_entropy_J_per_K_mol_atoms": null, "isochoric_heat_capacity_J_per_K_mol_atoms": null}, "ground_state": {"method": "r²SCAN", "program": "our DFT code", "energy_above_hull_meV_per_atom": 38, "magnetic_order": "antiferromagnetic"}, "notes_on_the_results": {"notes": ["With so small a gap the electrons are smeared by 0.15 eV, as a metal's are, which can put some of them across it.", "The band gap in r²SCAN is too small for Born charges, so the LO–TO splitting is left out near Γ, and the top of each band of modes may be too low. So may the highest frequency, and any gap between the bands may be too wide or not be real.", "There are imaginary modes at 2 of the 8 wavevectors that were calculated. The lowest calculated mode is 49i cm⁻¹ at Γ. It has 65% of its kinetic energy on O and 32% on Cu. O moves furthest. So the crystal would distort at 0 K, unless zero-point motion prevents it. Heat can make such a structure stable, which harmonic phonons can't show.", "The sums over the modes don't count as values, since they need every mode to be real. With every imaginary mode, which is 0.3% of all, taken as a real one of the same size, the sums over the zone give a mean frequency of 439 cm⁻¹, a zero-point energy of 81.6 meV per atom, and at 298 K an entropy of 18.1 and a heat capacity of 17.3 J/(K·mol of atoms). The lowest gap in the spectrum runs from 397 to 416 cm⁻¹.", "The forces are those of its calculated antiferromagnetic order at 0 K.", "The dispersion's lines are in the reciprocal axes of the conventional cell, and run from Γ up to the wave that doubles the primitive cell. A point with * is interpolated, which is least sure for the lowest branches, and can make a real mode imaginary. The moments make some equivalent directions unlike. Each line is only one of those, and its indices don't say which. Without the LO–TO splitting, its longitudinal modes may be too low at ζ = 0, and any interpolated point is less sure. Only the lowest and the highest modes are listed, and … stands for the rest.", "The remaining notes are on the crystal's structure and ground state.", "In its magnetic order, a distortion shifts atoms by up to 0.01 Å, which is averaged out in the structure that is given.", "Without a U, the gap in r²SCAN of a compound with moments on an open d shell can be several times too narrow."]}, "run_times": {"this_property": ["Our DFT code, r²SCAN single point, 267 runs (spin-polarised): from 85 s (64 atoms, 64 k-points) to 6.5 min (128 atoms, 32 k-points) on 16 vCPUs (AMD EPYC), summing to 16 h.", "Our DFT code, r²SCAN single point, 121 runs (128 atoms, 48 k-points, spin-polarised): 2.6 to 5.0 min each on 32 vCPUs (AMD EPYC), summing to 7.6 h.", "phonopy, phonon spectrum and thermal properties from given force constants (32 atoms): 3 s on 4 vCPUs (AMD EPYC).", "phonopy, phonon density of states from given force constants (32 atoms): 2 s on 4 vCPUs (AMD EPYC).", "phonopy, phonon dispersion from given force constants (32 atoms): 1 s on 4 vCPUs (AMD EPYC).", "Together these used 506 vCPU-hours."]}}